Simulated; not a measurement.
{"formula": "FeI2", "space_group": "P-3m1", "property": "relaxed structure and ground state", "method": {"name": "BLYP", "program": "dft", "in_general": "The crystal is relaxed with density functional theory in a plane-wave PAW code, using BLYP, a GGA functional, with spin. DFT starts from a learned potential's guess (PET-MAD or PET-OMat) where that lies near the starting structure, and from the starting structure too where the guess goes far. A few collinear magnetic orders are tried wherever a moment survives, and the relaxation keeps the starting symmetry unless such an order lowers it. All this is at 0 K, for perfectly ordered crystals, without zero-point energy, spin–orbit coupling, a Hubbard U or long-range dispersion forces.", "caveats": ["The ground state's runs didn't search the filling of the open d or f shell, so a state of lower energy, perhaps with a gap, may have been missed."]}, "caution": "Some of these results are doubtful; see the notes after them.", "structure": {"cell": {"a": 4.165, "c": 11.446}, "sites": [["Fe", "1a", 0, 0, 0], ["I", "2d", "1/3", "2/3", 0.1418]], "relaxed_in": "BLYP", "starting_structure": "a calculated one from the Materials Project", "before_relaxation": {"space_group": "P-3m1", "cell": {"a": 4.038, "c": 7.041}, "sites": [["Fe", "1a", 0, 0, 0], ["I", "2d", "1/3", "2/3", 0.2272]]}}, "values": {"volume_Å3_per_atom": 57.32, "density_g_per_cm3": 2.99, "formation_energy_eV_per_atom": -0.126, "band_gap_eV": 0.0, "magnetic_order": "ferromagnetic", "net_spin_moment_μB_per_formula_unit": 4.0, "largest_atomic_spin_moment_μB": 3.46}, "notes_on_the_results": {"notes": ["Relaxed FeI₂: space group P-3m1, 3 atoms in the primitive cell, 57.32 Å³ per atom, 2.99 g/cm³", "Neighbours: Fe has 6 I at 2.90 Å [FeI₆ octahedron]. I has 3 Fe at 2.90 Å.", "The strongest bonds, judged by their lengths, form layers.", "DFT ends in this structure from a learned potential's guess, which lay near the starting structure.", "Formation energy: −0.126 eV per atom, from ferromagnetic bcc Fe (space group Im-3m) and solid I₂ (space group Cmce).", "Magnetism: undecided, since the lowest states are too close to rank with confidence. One has opposed spins and no net moment, and the results here are for another, which is ferromagnetic, with a net moment of 4.00 μB per formula unit (μ₀M = 0.271 T). The moments within atomic spheres, whose radii are about 0.4 of each atom's shortest bond and so grow with it, are Fe 3.46, I 0.16 μB.", "No state is clearly lower than this one, of those found from 16 collinear starts. On the structure relaxed from parallel spins, rougher runs with fewer k-points give the states these energies in meV per Fe, by the share of Fe–Fe pairs that are opposed: none at 4.17 Å and all at 11.44 Å, 0.0; none at 4.17 Å and half at 11.44 Å, 0.0; parallel, 0; 2/3 at 4.17 Å and none at 11.44 Å, +9.1. With each relaxed and with the full k-points, the best other state lies 0.1 meV per Fe lower. That is within these runs' error, and here parallel spins are shown. The list leaves out further states, from +10.6 up.", "The Fe ions lie on a symmetry axis with their d level partly filled. Uniform strains that split it led to no clearly lower state, but no run started from a Jahn–Teller distortion that alternates from ion to ion. So BLYP could have missed a gap that needs such a distortion, or an order of the orbitals or charges.", "Band gap (BLYP): none, so it is a metal. The density of states at the Fermi level, averaged over about 0.1 eV, is 1.31 per eV per atom. Its spin polarisation is 100%, in favour of the minority spin. It is a half-metal: the majority spin has a gap of 2.97 eV, with the Fermi level 0.47 eV above the gap's lower edge."], "on_the_method": {"caveats": ["Its layers, chains or molecules are all but unbound in this functional, so its volume probably depends on where the relaxation stopped."]}}, "run_times": {"this_calculation": ["BLYP single point, 21 runs: from 2 s (3 atoms, 144 k-points, light settings) to 69 s (12 atoms, 48 k-points, spin-polarised, cell with vacuum, light settings) on 4 vCPUs, summing to 5.2 min.", "BLYP relaxation, unconverged (3 atoms, 405 k-points, spin-polarised, 31 steps): 5.0 min on 4 vCPUs (Intel Xeon).", "BLYP relaxation (3 atoms, 243 k-points, spin-polarised, cell with vacuum, 2 steps): 30 s on 4 vCPUs (Intel Xeon).", "BLYP relaxation, 5 runs (spin-polarised): from 28 s (6 atoms, 120 k-points, 6 steps) to 3.7 min (6 atoms, 768 k-points, cell with vacuum, 21 steps) on 16 vCPUs, summing to 8.7 min.", "BLYP single point with band energies, 3 runs (3 atoms, 1,536 k-points, spin-polarised, cell with vacuum): from 39 s (bands at 33 k-points) to 49 s (bands at 166 k-points) on 4 vCPUs (Intel Xeon), summing to 2.2 min.", "Together these used 3.2 vCPU-hours."]}}